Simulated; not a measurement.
{"formula": "TaC", "space_group": "Fm-3m", "property": "the elastic constants, and the bulk, shear and Young's moduli", "method": {"name": "small strains, starting from the crystal as relaxed in revPBE+D3", "program": "our DFT code", "run_in": "revPBE+D3", "as_run": ["Our DFT code strained the relaxed crystal, in revPBE+D3."], "in_general": "The cell is strained slightly along each independent direction, its atoms are relaxed, and the elastic constants are read from the stresses, in the ground state's own method and magnetic order. The moduli are Hill's means for a dense polycrystal at 0 K. They say how a perfect crystal gives at first, and nothing of when it yields or breaks. Our DFT code, VASP or ABINIT gives the forces and stresses, and our own scripts fit the constants to them. Outside our DFT code they also relax the atoms, and they correct VASP's stress for its cutoff."}, "notes": ["Our DFT code strained the relaxed crystal, in revPBE+D3."], "structure": {"cell": {"a": 4.431}, "sites": [["Ta", "4a", 0, 0, 0], ["C", "4b", 0.5, 0.5, 0.5]], "relaxed_in": "revPBE+D3", "starting_structure": "a measured one from the Crystallography Open Database"}, "values": {"bulk_modulus_in_GPa": 346, "shear_modulus_in_GPa": 239, "Young's_modulus_in_GPa": 583}, "notes_on_the_results": {"notes": ["Elastic constants in GPa (atoms relaxed under strains of about 2%): C₁₁ = 805, C₁₂ = 117, C₄₄ = 186.", "A polycrystal, by Hill's mean: bulk modulus 346 GPa, shear modulus 239 GPa, Young's modulus 583 GPa, Poisson's ratio 0.22."]}, "run_times": {"this_calculation": ["Our DFT code, revPBE+D3 relaxation in a fixed cell for the elastic constants, 2 runs (2 atoms, 26×26×26 k-mesh, 1 step): 4 to 7 s each on 16 vCPUs."]}}